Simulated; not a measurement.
{"formula": "LaRhF6", "space_group": "Fm-3m", "property": "spin–orbit splittings at the band edges", "method": {"name": "r²SCAN with spin–orbit coupling", "program": "dft", "known_error": "In our tests on 11 semiconductors with no atom heavier than tellurium, r²SCAN's split-off energies were typically 5% under the measured ones (in Carrier and Wei, arXiv:cond-mat/0403409), while its gaps are usually too narrow, and its spin splittings have had only one test against measurement (Sakano et al., arXiv:1205.3005)."}, "notes": ["The bands, and so the gap, were made self-consistent with spin–orbit coupling, with no atom moved.", "The crystal has an inversion, which with time reversal keeps every level twofold, so no band's spins are split.", "The remaining notes are on the crystal's structure and ground state.", "In our tests on compounds of Rh, Ir, Pd, Pt or Au with oxygen or a halogen, the gap in r²SCAN was typically 30 to 50% narrower than HSE06's, which may itself be too wide."], "values": {"r²SCAN_gap_without_the_coupling_eV": 2.5, "r²SCAN_gap_with_the_coupling_eV": 2.4, "valence_top_at": "X", "conduction_bottom_at": "Γ", "valence_spin_splitting_meV": 0, "valence_spin_splitting_coefficient_α_eV_Å": 0, "conduction_spin_splitting_meV": 0, "conduction_spin_splitting_coefficient_α_eV_Å": 0}, "structure": {"cell": {"a": 8.586}, "sites": [["La", "4a", 0, 0, 0], ["Rh", "4b", 0.5, 0.5, 0.5], ["F", "24e", 0.2702, 0, 0]], "relaxed_in": "r²SCAN", "starting_structure": "a calculated one from the Alexandria database"}, "ground_state": {"method": "r²SCAN", "program": "dft", "energy_above_hull_meV_per_atom": 105, "magnetic_order": "none"}, "notes_on_the_results": {"notes": ["Without the coupling, the valence edge at X has three levels within 276 meV. With it, the second pair of levels there lies 192 meV lower than the first, and the third 423 meV lower. The closest fit to one threefold level has a split-off energy of 240 meV, with the reverse of the coupling's sign in p orbitals. That doesn't count as a value, since unrelated levels can fit an energy so far under their spread by chance.", "Without the coupling, the conduction edge isn't a threefold level that lies clear of the other bands, so it gets no split-off energy."]}, "run_times": {"this_property": ["r²SCAN+SOC single point with band energies (8 atoms, 4×4×4 k-mesh, with a search for the band edges over many further k-points): 6 s on 16 vCPUs (AMD EPYC)."]}}